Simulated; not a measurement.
{"formula": "BaSrSnO4", "space_group": "Cmcm", "property": "phonon spectrum", "method": {"name": "harmonic phonons by finite displacements in r²SCAN", "program": "Our DFT code for the forces and phonopy 4.13 for the interpolation, with our own scripts for the force constants and sums", "known_error": "In our tests of r²SCAN, 11 of 136 crystals with a measured structure had an imaginary mode, and in 7 crystals whose lowest mode was at 20i to 73i cm⁻¹, VASP's lay within 9 cm⁻¹ of it."}, "notes": ["The force constants are from frozen waves at 6 distinct wavevectors, on a superlattice that is at least 11 Å across.", "The LO–TO splitting is from Born charges and ε∞ found by perturbation theory in our DFT code with r²SCAN.", "The optical frequencies at Γ are without the shift of the longitudinal modes.", "The zone's boundary is listed only where a wave doubles the cell.", "The dispersion's lines are in the reciprocal axes of the conventional cell, and run from Γ up to the wave that doubles the primitive cell. A point with * is interpolated, which is least sure for the lowest branches, and can make a real mode imaginary. At ζ = 0 the longitudinal modes have their shift for that direction.", "A negative frequency is an imaginary one.", "Wavevectors q are in the reciprocal axes of the conventional cell. After ≡ comes the shortest equivalent one.", "The values leave out spin–orbit coupling.", "The remaining notes are on the crystal's structure and ground state.", "The gap in r²SCAN is typically 20 to 30% too narrow, by our tests."], "caution": "Some of these results are doubtful; see the notes after them.", "structure": {"cell": {"a": 5.811, "b": 12.981, "c": 5.814}, "sites": [["Ba", "4c", 0, 0.1009, 0.25], ["Sr", "4c", 0, 0.3935, 0.25], ["Sn", "4c", 0, 0.7478, 0.25], ["O", "4c", 0, 0.5872, 0.25], ["O", "4c", 0, 0.9057, 0.25], ["O", "8d", 0.25, 0.25, 0]], "relaxed_in": "r²SCAN", "starting_structure": "a calculated one from the Alexandria database"}, "values": {"has_imaginary_modes": true, "most_imaginary_frequency_cm-1": -72, "most_imaginary_at": "q = (1, 0, 0) ≡ (0, 1, 0)", "highest_frequency_cm-1": 753, "optical_frequencies_at_gamma_cm-1": [-53, -42, 67, 67, 68, 98, 110, 112, 116, 118, 125, 140, 149, 165, 175, 196, 208, 218, 223, 229, 244, 245, 260, 263, 267, 321, 330, 333, 341, 348, 382, 456, 506, 539, 548, 566, 654, 654, 752], "highest_longitudinal_frequency_at_gamma_cm-1": 753, "frequencies_at_zone_boundary_cm-1": {"q = (1, 0, 0) ≡ (0, 1, 0)": [-72, 21, 56, 61, 63, 64, 67, 90, 104, 109, 117, 121, 125, 128, 142, 150, 162, 162, 183, 206, 208, 233, 236, 239, 242, 259, 264, 265, 322, 333, 341, 348, 369, 418, 465, 511, 548, 583, 619, 654, 654, 752], "q = (0, 0, 1/2)": [44, 44, 73, 73, 88, 88, 90, 90, 103, 103, 123, 123, 139, 139, 156, 156, 157, 157, 209, 209, 223, 223, 226, 226, 281, 281, 287, 287, 324, 324, 340, 340, 406, 406, 483, 483, 545, 545, 610, 610, 740, 740], "q = (1, 0, 1/2) ≡ (0, 1, 1/2)": [45, 45, 72, 72, 90, 90, 98, 98, 122, 122, 123, 123, 135, 135, 153, 153, 160, 160, 186, 186, 219, 219, 224, 224, 282, 282, 290, 290, 318, 318, 343, 343, 392, 392, 486, 486, 556, 556, 610, 610, 737, 737], "q = (1/2, 1/2, 0)": [55, 58, 58, 78, 82, 92, 97, 100, 117, 118, 120, 127, 130, 139, 144, 154, 156, 174, 196, 197, 210, 221, 222, 227, 279, 286, 288, 289, 320, 323, 336, 364, 376, 409, 475, 488, 549, 556, 610, 610, 738, 739], "q = (1/2, 1/2, 1/2)": [72, 72, 83, 83, 84, 84, 94, 94, 109, 109, 118, 118, 129, 129, 164, 164, 176, 176, 220, 220, 234, 234, 259, 259, 269, 269, 270, 270, 308, 308, 367, 367, 405, 405, 471, 471, 548, 548, 655, 655, 713, 713]}, "dispersion_cm-1": {"(ζ, 0, 0)": {"ζ = 0": [-53, 0, 0, 0, 31, 67, 67, 68, 98, 110, 111, 116, 118, 140, 147, 155, 165, 175, 196, 208, 218, 223, 240, 244, 245, 260, 267, 321, 330, 333, 341, 342, 382, 415, 456, 506, 539, 548, 566, 654, 715, 752], "ζ = 1/2*": [53, 59, 65, 73, 81, 90, 100, 102, 103, 117, 118, 130, 138, 145, 146, 154, 154, 175, 186, 206, 209, 218, 223, 228, 279, 283, 290, 293, 319, 324, 333, 367, 373, 409, 480, 489, 544, 557, 610, 610, 738, 738], "ζ = 1": [-72, 21, 56, 61, 63, 64, 67, 90, 104, 109, 117, 121, 125, 128, 142, 150, 162, 162, 183, 206, 208, 233, 236, 239, 242, 259, 264, 265, 322, 333, 341, 348, 369, 418, 465, 511, 548, 583, 619, 654, 654, 752]}, "(0, ζ, 0)": {"ζ = 0": [-53, -42, 0, 0, 0, 67, 67, 68, 98, 110, 111, 116, 118, 125, 143, 149, 175, 196, 200, 208, 218, 223, 229, 244, 245, 260, 263, 267, 321, 333, 341, 348, 369, 415, 468, 506, 548, 566, 637, 654, 654, 753], "ζ = 1/2*": [-58, -27, 33, 40, 67, 67, 70, 74, 97, 99, 119, 123, 125, 132, 132, 135, 165, 188, 201, 207, 208, 226, 235, 242, 243, 261, 262, 266, 326, 326, 345, 346, 373, 418, 458, 511, 548, 573, 629, 654, 654, 753], "ζ = 1": [-72, 21, 56, 61, 63, 64, 67, 90, 104, 109, 117, 121, 125, 128, 142, 150, 162, 162, 183, 206, 208, 233, 236, 239, 242, 259, 264, 265, 322, 333, 341, 348, 369, 418, 465, 511, 548, 583, 619, 654, 654, 752]}, "(0, 0, ζ)": {"ζ = 0": [-42, -38, 0, 0, 0, 67, 67, 68, 98, 110, 112, 116, 125, 140, 149, 154, 165, 175, 196, 208, 223, 227, 229, 244, 245, 263, 267, 321, 329, 330, 333, 348, 382, 418, 456, 506, 539, 548, 566, 654, 716, 752], "ζ = 1/4*": [-20, 41, 52, 55, 60, 77, 80, 95, 106, 106, 113, 115, 135, 136, 143, 146, 164, 182, 189, 211, 222, 225, 232, 243, 249, 263, 294, 309, 318, 335, 335, 342, 390, 416, 464, 500, 540, 557, 568, 643, 725, 750], "ζ = 1/2": [44, 44, 73, 73, 88, 88, 90, 90, 103, 103, 123, 123, 139, 139, 156, 156, 157, 157, 209, 209, 223, 223, 226, 226, 281, 281, 287, 287, 324, 324, 340, 340, 406, 406, 483, 483, 545, 545, 610, 610, 740, 740]}}, "density_of_states": {"bin_width_cm-1": 40, "percent_of_modes": [1, 9, 14, 14, 5, 11, 7, 7, 5, 4, 2, 3, 2, 4, 2, 2, 2, 1, 3], "percent_imaginary": 0.6}, "mean_frequency_cm-1": null, "zero_point_energy_meV_per_atom": null, "vibrational_entropy_J_per_K_mol_atoms": null, "isochoric_heat_capacity_J_per_K_mol_atoms": null}, "ground_state": {"method": "r²SCAN", "program": "our DFT code", "energy_above_hull_meV_per_atom": 18, "magnetic_order": "none"}, "notes_on_the_results": {"notes": ["There are imaginary modes at 2 of the 6 wavevectors that were calculated. The lowest calculated mode is 72i cm⁻¹ at the zone-boundary point q = (1, 0, 0) ≡ (0, 1, 0). It has 77% of its kinetic energy on O and 21% on Sr. O moves furthest. So the crystal would distort at 0 K, unless zero-point motion prevents it. Heat can make such a structure stable, which harmonic phonons can't show.", "The sums over the modes don't count as values, since they need every mode to be real. With every imaginary mode, which is 0.6% of all, taken as a real one of the same size, the sums over the zone give a mean frequency of 269 cm⁻¹, a zero-point energy of 50.0 meV per atom, and at 298 K an entropy of 27.2 and a heat capacity of 21.0 J/(K·mol of atoms). The lowest gap in the spectrum runs from 419 to 456 cm⁻¹."]}, "run_times": {"this_property": ["Our DFT code, r²SCAN single point, 64 runs: from 8 s (14 atoms, 128 k-points) to 31 s (28 atoms, 64 k-points) on 16 vCPUs (AMD EPYC), summing to 19 min.", "Our DFT code, r²SCAN DFPT permittivity and Born charges with their ground state (14 atoms, 48 k-points, further k-points of its own for the field's response): 13 s on 16 vCPUs (AMD EPYC).", "phonopy, phonon spectrum and thermal properties from given force constants (14 atoms): 4 s on 4 vCPUs (AMD EPYC).", "phonopy, phonon density of states from given force constants (14 atoms): 2 s on 4 vCPUs (AMD EPYC).", "phonopy, phonon dispersion from given force constants (14 atoms): 2 s on 4 vCPUs (AMD EPYC).", "Together these used 5.1 vCPU-hours."]}}